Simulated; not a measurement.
{"formula": "CeNpPSe", "space_group": "R3m", "property": "band gap", "method": {"name": "HSE06, without phonons or spin–orbit coupling", "program": "dft", "known_error": "In our tests HSE06 left no gap in two magnets that are measured to have one of about 1 eV or more."}, "notes": ["The calculation keeps the crystal's symmetry, so it could miss a gap that needs orbitals or charges to order, or atoms to pair.", "The remaining notes are on the crystal's structure and ground state.", "r²SCAN leaves the 4f electron of trivalent Ce at the Fermi level, which can make an insulator a metal. A partly filled 4f shell has several states in r²SCAN, and a calculation can end in one that is up to 0.1 eV per atom above the lowest.", "A partly filled 5f shell has several states in r²SCAN, and a calculation can end in one that is up to 0.1 eV per atom above the lowest, with another gap and another ranking of the magnetic orders. In our tests, r²SCAN's volumes for metals with moments on uranium, plutonium or americium ran from 6% too small to 15% too large.", "The ground state's moments on neptunium are the spins alone, without the orbital moments that spin–orbit coupling brings. The real moments on neptunium, and their order, may be quite different, and in many such metals they vanish.", "DFT can miss strong correlation in the 5f bands of neptunium, so the real states at the Fermi level may be quite different.", "r²SCAN can give a metal moments that are too large, or that the real one lacks, and can choose the wrong order."], "caution": "The crystal's structure or ground state is in some doubt; see the notes after the results.", "values": {"band_gap_eV": 0.0}, "structure": {"cell": {"a": 4.167, "c": 20.569}, "sites": [["Ce", "3a", 0, 0, 0], ["Np", "3a", 0, 0, 0.4894], ["P", "3a", 0, 0, 0.747], ["Se", "3a", 0, 0, 0.2438]], "relaxed_in": "r²SCAN", "starting_structure": "a calculated one from the Alexandria database"}, "ground_state": {"method": "r²SCAN", "program": "dft", "energy_above_hull_meV_per_atom": 39, "band_gap_eV": 0.0, "band_gap_with_spin_orbit_eV": 0.0, "magnetic_order": "antiferromagnetic", "kind_of_order_is_decided_in_this_method": false}, "notes_on_the_results": {"notes": ["The remaining notes are on the crystal's structure and ground state.", "The magnetic order is undecided, since the states that were compared may fill their orbitals differently.", "An earlier run with moments ended about 31 meV per atom below the ground state that is given, in a state of the electrons that the final runs didn't find again. So the crystal's energy is probably too high by about that, and the differences between its magnetic orders are in doubt.", "Spin–orbit coupling takes the ground state's density of states at the Fermi level from 1.46 to 0.45 per eV per atom. So large a change may come from a sharp peak, and is then unreliable."]}, "run_times": {"this_property": ["HSE06 single point with band energies, with its SCF unconverged (8 atoms, 100 k-points, bands at 6 k-points, spin-polarised): 41 s on 16 vCPUs (Intel Xeon).", "HSE06 single point with band energies, unfinished (8 atoms, 100 k-points, bands at 6 k-points, spin-polarised): 5.0 h on 16 vCPUs (AMD EPYC).", "PBEsol+U single point, 5 runs (8 atoms, 16 k-points, spin-polarised): 4 to 35 s each on 4 vCPUs (AMD EPYC), summing to 91 s.", "PBEsol+U search for the lowest filling of the orbitals (8 atoms, 16 k-points, spin-polarised, light settings): 16 s on 4 vCPUs (AMD EPYC).", "HSE06 single point with band energies (8 atoms, 100 k-points, bands at 6 k-points, spin-polarised): 14 min on 16 vCPUs (Intel Xeon).", "Together these used 84 vCPU-hours."]}}